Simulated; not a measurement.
{"formula": "LaErO3", "space_group": "Pnma", "property": "elastic stiffness", "method": {"name": "r²SCAN, from the stresses under strains of about 1% with the atoms relaxed, at 0 K", "program": "our DFT code", "known_error": "In our tests of r²SCAN on semiconductors and insulators without moments, the bulk modulus was typically 6% from the measured one (167 crystals), and the shear modulus 4%, mostly too high (57)."}, "notes": ["The constants are the independent ones, in Voigt's notation, with x along a and y in the plane of a and b.", "The first three moduli are a polycrystal's, as Hill's means of Reuss's and Voigt's bounds, and they give the sound speeds and the Debye temperature. The hydrostatic bulk modulus is a single crystal's, in the limit of zero pressure. The minimum conductivity is Cahill's estimate of what vibrations alone would carry in the same solid fully disordered, at high temperature, and isn't the crystal's.", "An elastically stable crystal can still have unstable vibrations.", "With 4f held in the core, any softening from those electrons' order or their response to a strain is left out. In our tests on 19 such crystals of trivalent lanthanides, eight of them elements, the bulk modulus was typically 4% from the measured one.", "The remaining notes are on the crystal's structure and ground state.", "Er is calculated as trivalent, with its 4f electrons held in the core, so their moment and levels are left out. Its PAW file is pslibrary's, regenerated with an added f projector that was set by agreement with VASP.", "The gap in r²SCAN is usually too narrow, but the 4f levels that are left out, above all Pr's and Tb's, can really lie inside a wide gap, and make the real one narrower still."], "caution": "The crystal's structure or ground state is in some doubt; see the notes after the results.", "values": {"bulk_modulus_GPa": 154, "shear_modulus_GPa": 71.5, "young_modulus_GPa": 186, "poisson_ratio": 0.3, "elastically_stable": true, "elastic_constants_GPa": {"C11": 268, "C12": 104, "C13": 117, "C22": 214, "C23": 106, "C33": 256, "C44": 70.7, "C55": 72.1, "C66": 78.9}, "density_g_per_cm3": 7.89, "hydrostatic_bulk_modulus_GPa": 152, "bulk_modulus_bounds_GPa": [152, 155], "shear_modulus_bounds_GPa": [71.3, 71.8], "universal_anisotropy_index": 0.05, "bulk_over_shear_modulus": 2.15, "young_moduli_along_x_y_z_GPa": [197, 156, 184], "linear_compressibilities_along_x_y_z_per_TPa": [1.79, 2.87, 1.9], "longitudinal_sound_speed_km_per_s": 5.62, "transverse_sound_speed_km_per_s": 3.01, "mean_sound_speed_km_per_s": 3.36, "debye_temperature_K": 407, "minimum_lattice_thermal_conductivity_W_per_m_K": 1.1}, "structure": {"cell": {"a": 6.045, "b": 8.436, "c": 5.848}, "sites": [["La", "4c", 0.0491, 0.25, 0.4851], ["Er", "4a", 0, 0, 0], ["O", "4c", 0.4458, 0.25, 0.6242], ["O", "8d", 0.195, 0.566, 0.6932]], "relaxed_in": "r²SCAN", "starting_structure": "a measured one from the Crystallography Open Database"}, "ground_state": {"method": "r²SCAN", "program": "our DFT code", "energy_above_hull_meV_per_atom": 4, "magnetic_order_without_4f_moments": "none"}, "notes_on_the_results": {"notes": ["The remaining notes are on the crystal's structure and ground state.", "Learned potentials relaxed some other structures of this formula and put them higher, and DFT didn't calculate them, so one may still be lower."]}, "run_times": {"this_property": ["Our DFT code, r²SCAN relaxation in a fixed cell for the elastic constants, 7 runs (20 atoms, 72 k-points): from 8 s (1 step) to 26 s (5 steps) on 16 vCPUs (AMD EPYC), summing to 2.1 min."]}}